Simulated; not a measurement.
{"formula": "RbNa2Si17", "space_group": "Fd-3m", "property": "Bader charges", "method": {"name": "r²SCAN, with Bader's analysis of the density", "program": "our DFT code", "known_error": "In our tests on over 100 crystals, our DFT code's and VASP's mean charges of an element differed by 0.01 e in the median, and by about 0.3 e at most, in perchlorates, where our DFT code's match a calculation with all the electrons."}, "notes": ["Sites are numbered by element in the order of the structure's list, and are given only where an element's atoms differ by 0.05 e or more.", "A Bader charge is not an oxidation state: in a salt it's usually smaller, and in an alloy it also counts how the atoms share the space.", "Our own script averages the atoms' charges, and gives any maximum of the density on a bond between two like atoms of a non-metal or metalloid to those atoms.", "Electrons between the atoms, as in an electride, count as an atom's unless the density has a maximum there."], "values": {"mean_charges_e": {"Rb": 0.8, "Na": 0.82, "Si": -0.14}, "charges_of_unlike_sites_e": {"Si1": -0.26, "Si2": -0.17, "Si3": -0.13}, "mean_basin_volumes_Å3": {"Rb": 28.4, "Na": 9.3, "Si": 20.8}}, "structure": {"origin_choice": 2, "cell": {"a": 14.747}, "sites": [["Rb", "8a", 0.125, 0.125, 0.125], ["Na", "16d", 0.5, 0.5, 0.5], ["Si", "8b", 0.375, 0.375, 0.375], ["Si", "32e", 0.2826, 0.2826, 0.2826], ["Si", "96g", 0.0676, 0.0676, 0.8704]], "relaxed_in": "r²SCAN", "starting_structure": "a measured one from the Crystallography Open Database"}, "ground_state": {"method": "r²SCAN", "program": "our DFT code", "energy_above_hull_meV_per_atom": 0, "magnetic_order": "none"}, "notes_on_the_results": {"notes": ["The remaining notes are on the crystal's structure and ground state.", "The ground state's Fermi level lies about 0.9 eV above a gap of about 1.0 eV, with 6 electrons between them for every 40 atoms."]}, "run_times": {"this_property": ["Our DFT code, r²SCAN single point with Bader charges (40 atoms, 5×5×5 k-mesh): 40 s on 16 vCPUs (AMD EPYC)."]}}